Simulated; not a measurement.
{"formula": "La8C8Cl5", "space_group": "P2_1/c", "property": "electric field gradients and quadrupole couplings", "method": {"name": "r²SCAN", "program": "dft", "known_error": "In our tests on 74 crystals, 83 quadrupole couplings of various elements lay typically 10% from the measured ones, and within 25% four times in five, though small ones can be far off."}, "notes": ["The gradients are for atoms at rest. Vzz is the tensor's principal value of largest size. A coupling is the size of eQVzz/h, for the isotope's tabulated quadrupole moment Q (Stone, IAEA, INDC(NDS)-0833, 2021). A site's number counts its element's sites in the structure's order."], "caution": "Some of these results are doubtful; see the notes after them.", "values": {"sites": {"La1": {"Vzz_1e21_V_per_m2": -9.06, "asymmetry": 0.84, "isotope": "139La", "quadrupole_coupling_size_MHz": 45.1, "highest_NQR_line_MHz": 8.93}, "La2": {"Vzz_1e21_V_per_m2": -8.26, "asymmetry": 0.26, "isotope": "139La", "quadrupole_coupling_size_MHz": 41.2, "highest_NQR_line_MHz": 8.76}, "La3": {"Vzz_1e21_V_per_m2": 6.98, "asymmetry": 0.85, "isotope": "139La", "quadrupole_coupling_size_MHz": 34.8, "highest_NQR_line_MHz": 6.88}, "La4": {"Vzz_1e21_V_per_m2": 4.41, "asymmetry": 0.89, "isotope": "139La", "quadrupole_coupling_size_MHz": 22.0, "highest_NQR_line_MHz": 4.32}, "C1": {"Vzz_1e21_V_per_m2": -4.09, "asymmetry": 0.44}, "C2": {"Vzz_1e21_V_per_m2": -4.03, "asymmetry": 0.12}, "C3": {"Vzz_1e21_V_per_m2": -4.03, "asymmetry": 0.23}, "C4": {"Vzz_1e21_V_per_m2": -4.13, "asymmetry": 0.12}, "Cl1": {"Vzz_1e21_V_per_m2": -3.08, "asymmetry": 0.8, "Vzz_axis": "at 68° to its shortest bond (to La)", "isotope": "35Cl", "quadrupole_coupling_size_MHz": 6.08, "highest_NQR_line_MHz": 3.34}, "Cl2": {"Vzz_1e21_V_per_m2": -3.22, "asymmetry": 0.32, "Vzz_axis": "at 71° to its shortest bond (to La)", "isotope": "35Cl", "quadrupole_coupling_size_MHz": 6.37, "highest_NQR_line_MHz": 3.24}, "Cl3": {"Vzz_1e21_V_per_m2": -2.21, "asymmetry": 0.79, "Vzz_axis": "at 30° to its shortest bond (to La)", "isotope": "35Cl", "quadrupole_coupling_size_MHz": 4.36, "highest_NQR_line_MHz": 2.4}}}, "structure": {"cell": {"a": 7.804, "b": 17.07, "c": 6.959, "beta": 104.15}, "sites": [["La", "4e", 0.1995, 0.1735, 0.8898], ["La", "4e", 0.2728, 0.0497, 0.3811], ["La", "4e", 0.346, 0.5696, 0.3772], ["La", "4e", 0.4202, 0.6942, 0.8789], ["C", "4e", 0.3481, 0.2154, 0.279], ["C", "4e", 0.4034, 0.0851, 0.7767], ["C", "4e", 0.4534, 0.1603, 0.2296], ["C", "4e", 0.4783, 0.5384, 0.7793], ["Cl", "2a", 0, 0, 0], ["Cl", "4e", 0.0864, 0.5975, 0.9803], ["Cl", "4e", 0.1463, 0.7031, 0.4833]], "relaxed_in": "r²SCAN", "starting_structure": "a calculated one from the Materials Project"}, "ground_state": {"method": "r²SCAN", "program": "dft", "energy_above_hull_meV_per_atom": 2, "magnetic_order": "none"}, "notes_on_the_results": {"notes": ["By Löwdin's projections, Cl1's p orbital along the axis of Vzz holds 1.86 electrons, and the two across it 1.81 each on average; Cl2's p orbital along the axis of Vzz holds 1.85 electrons, and the two across it 1.81 each on average; Cl3's p orbital along the axis of Vzz holds 1.83 electrons, and the two across it 1.80 each on average. These counts move charge from anions to cations, so they compare only between sites with like neighbours, and to about 0.03 electron. In our tests an imbalance of under 0.2 electron followed the gradient poorly.", "At La1, La2, La3, La4, C1, C2, C3 and C4, a coarser mesh of k-points may change the gradient by up to a quarter, or by 0.04 × 10²¹ V/m² where it is small.", "Where the asymmetry is near 1, Vzz's sign and axis say little."]}, "run_times": {"this_property": ["r²SCAN single point with electric field gradients, 2 runs (42 atoms): 38 s (60 k-points) and 74 s (120 k-points) on 16 vCPUs (Intel Xeon).", "r²SCAN single point (42 atoms, 126 k-points): 2.1 min on 16 vCPUs (Intel Xeon).", "Together these used 64 vCPU-minutes."]}}